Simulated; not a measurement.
{"formula": "TbHo3S6", "space_group": "P2_1/m", "property": "point defect", "of": {"defect": "Cl on S's site", "site": ["S", "2e", 0.8077, 0.25, 0.2509]}, "method": {"name": "r²SCAN supercell at one k-point, searched from several starting structures in PBEsol, corrected for its size, and set against HSE06's band edges", "program": "VASP 6.6.1, with our DFT code for the band edges and the permittivity, and pydefect 0.10.1 for the correction"}, "notes": ["Only the nearest neighbours are listed, so longer bonds may be left out.", "The remaining notes are on the crystal's structure and ground state.", "Tb and Ho are calculated as trivalent, with their 4f electrons held in the core, so those moments and levels are left out. Their PAW files are pslibrary's, regenerated with an added f projector that was set by agreement with VASP.", "The gap in r²SCAN is typically 20 to 30% too narrow, by our tests."], "caution": "Some of these results are doubtful; see the notes after them.", "structure": {"cell": {"a": 10.966, "b": 3.925, "c": 11.233, "beta": 108.77}, "sites": [["Tb", "2e", 0.0452, 0.25, 0.1913], ["Ho", "2e", 0.1611, 0.25, 0.5843], ["Ho", "2e", 0.4343, 0.25, 0.3317], ["Ho", "2e", 0.682, 0.25, 0.0032], ["S", "2e", 0.1122, 0.25, 0.9626], ["S", "2e", 0.3973, 0.25, 0.5623], ["S", "2e", 0.4774, 0.25, 0.1127], ["S", "2e", 0.7433, 0.25, 0.7757], ["S", "2e", 0.8077, 0.25, 0.2509], ["S", "2e", 0.9184, 0.25, 0.5975]], "relaxed_in": "r²SCAN", "starting_structure": "a calculated one from the Alexandria database"}, "values": {"host_band_gap_eV": 1.9, "stable_charges": [1, 0], "transition_levels": [{"charges": "+1/0", "above_valence_band_eV": 1.86, "below_conduction_band_eV": 0.04, "kind": "shallow donor"}], "formation_energy_with_fermi_level_at_valence_band_top_eV": {"+1": -1.63, "0": 0.23}, "formation_energy_with_fermi_level_in_mid_gap_eV": -0.68, "growth_for_these_energies": {"favours_the_defect": "most", "chemical_potentials_from_elements_at_0_K_eV": {"Cl": -2.82, "S": -2.5}, "in_equilibrium_with": ["solid Ho₂S₃ (structure by analogy)", "solid Tb₂S₃ from the Materials Project", "solid TbSCl (structure by analogy)", "solid Tb₄HoS₇ from Alexandria"]}}, "ground_state": {"method": "r²SCAN", "program": "our DFT code", "energy_above_hull_meV_per_atom": 3, "magnetic_order_without_4f_moments": "none"}, "notes_on_the_results": {"notes": ["Charges from +1 to −1 were calculated, in a supercell of 60 atoms whose images lie 11.0 Å apart. There, at one mean-value k-point, away from Γ, VASP relaxed twelve defect structures with PBEsol, and then, with r²SCAN, the best at each charge that the defect held. A relaxation stops, often at its first step in the second functional, once it is predicted to gain under 4 meV more in the first or 8 meV in the second, and that gain is counted. One that runs out of steps may have up to 50 meV left. The size correction (after Kumagai and Oba) uses a static permittivity of 14.6 to 17.7 by axis. Of three sites it is on the one that is lowest at a charge of +1, by 0.06 and 0.18 eV in PBEsol. Its other charges were started only there, and on another site its levels may differ. Of the six sites that S has, only three were calculated.", "Aligned by the mean electrostatic potential, HSE06's valence-band top lies 0.36 eV below r²SCAN's, and its conduction-band bottom 0.10 eV above r²SCAN's, whose gap is 1.44 eV with the supercell's settings. The 4f electrons of Tb and Ho are held in the core, so any band edge, level or trapping that they would bring is left out. Unless it is said below, a deep level stays put while those edges move, so its depth changes by that edge's shift.", "The level (+1/0) is shallow: no deeper state of its electron was found by a search that began in PBEsol, and a hydrogen-like model with a calculated band mass of 0.72 free-electron masses binds it by roughly 0.038 eV.", "At a charge of +1, it has 3 Ho at 2.75 to 2.79 Å and 1 Tb at 3.07 Å, where S had 3 Ho at 2.64 to 2.68 Å and 1 Tb at 2.89 Å.", "These energies put the crystal 3 meV per atom above its competing phases of other formulas, which is within the functional's error, so it is taken as level with them, which narrows the chemical potentials' range or fixes them.", "At a charge of −1 the extra electrons spread widely from each of the search's usual starting structures that settled in PBEsol, whose conduction band lies too low. So four distorted starting structures were relaxed again at a k-point where that band lies 0.58 eV higher. None gave a settled structure with those electrons localised in the gap. A DX centre isn't ruled out.", "Cl₂ is taken as no richer than at 1000 K and 1 bar, and all else is at 0 K. With the Fermi level less than 1.63 eV above the valence-band top its energy is below zero, so it would form until it had pushed the Fermi level back."], "on_the_method": {"known_error": "Twenty donors' levels were 0.15 eV from measured ones on average, but the seven deeper than 0.1 eV were 0.4 off and the worst 1.4; formation energies were 0.5 eV off for Schottky and Frenkel pairs, nearly all in halides, and a like calculation of neutral oxygen vacancies was 0.8 eV off."}}, "run_times": {"this_property": ["Our DFT code, r²SCAN single point (20 atoms, 24 k-points): 16 s on 4 vCPUs (Intel Xeon).", "Our DFT code, HSE06 single point (20 atoms, 48 k-points): 2.0 min on 32 vCPUs (Intel Xeon).", "Our DFT code, r²SCAN single point with band energies (20 atoms, 48 k-points, bands at 4 k-points): 31 s on 4 vCPUs (Intel Xeon).", "Our DFT code, r²SCAN DFPT Γ-point phonons, permittivity and Born charges with their ground state (20 atoms, 48 k-points, 336-point k-mesh for the field's response in a reduced basis): 26 min on 16 vCPUs (Intel Xeon).", "pydefect, finite-size charge corrections, 11 runs: 2 s each on 4 vCPUs (AMD EPYC), summing to 22 s.", "Its runs, timed or not, include those on the perfect crystal, and any on an element, but not those behind its hull of competing phases."]}}